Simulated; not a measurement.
{"step": "cyclo[C(CH2)CHCHCHCH]* → cyclo[C(CH)CHCHCHCH]* + H*", "face": "Rh(211)", "about": "Part of a network of reactions for the thermal atomic layer deposition of Rh on itself. The slab was cut from the crystal at rev-vdW-DF2's lattice (a = 3.811 Å), and is 8.4 Å thick, with its lowest 50% of atoms held. It has (111) terraces three atoms wide, between (100) steps. In rev-vdW-DF2's tests of this slab with Cl, CO and an adatom, a finer k-mesh than the energies' moved an energy of adsorption by up to 0.02 eV (1.3%), a wider cell (where the site was the same) by 0.006 eV (0.4%), and more held layers by 0.03 eV (1.7%), where the percentages are of those energies' mean size. The clean slab has no moment in rev-vdW-DF2, but r²SCAN+rVV10 has a magnetic state that is 2 meV an atom lower, which isn't used.", "method": "Plane-wave PAW DFT in our DFT code. rev-vdW-DF2 made the structures and vibrations, from starts that learned potentials proposed, and r²SCAN+rVV10, optB88-vdW and RPBE are single points on those structures. optB88-vdW is close kin to rev-vdW-DF2, so their agreement shows little, and RPBE has no dispersion, so it binds large fragments too weakly. A star marks what is adsorbed. Each fragment is alone in its cell on a clean face, where a film that grows is crowded and rough. Energies are electronic, with no zero-point energy unless they say so. The slab is Rh72, with its lowest 36 atoms held, in a cell of 1.07 nm² by 25 Å, with a dipole correction. Its k-mesh is 2×2 shifted for structures and 3×3 for energies, which are extrapolated from a Gaussian smearing of 0.2 eV. Each energy had a search for lower electronic states. rev-vdW-DF2's also tested for a magnet, and the other methods have spin only where it found one. Wavenumbers are with the slab held still, so by the reduced mass the stretch of a bond to one of its atoms is too low, by up to about half where that atom is much the lighter. Reactants and products are each at their lowest found, and apart, from runs that aren't among those timed here. Free molecules and solids were relaxed in rev-vdW-DF2 too, in cells and meshes of their own, and each method has one cutoff for them and the slab. Atoms count as bonded within 1.22 times the sum of their covalent radii plus 0.1 Å, and hollows of different stacking aren't told apart.", "search": "The learned potential PET-MAD began 18 scans and 40 guesses with the bonds half made, and refined the lowest, which it also tried at 24 other places. Another learned potential climbed from 32 copies of the lowest tops. DFT tried 4 of the lowest paths, and a lower one may exist. Moves between sites and conformers are taken to be faster than the step. One calculator jumped between all these structures, which is the likely cause of any warning on its trajectory's energy.", "known_errors": ["Against 15 barriers of small molecules on Ru, Rh, Ir and NiAl, derived from measurements (three are those of functionals that match molecular beams, one of them RPBE), the mean absolute error was 0.41 eV (46% of the mean size) in rev-vdW-DF2, 0.50 (55%) in r²SCAN+rVV10, 0.35 (39%) in optB88-vdW and 0.16 (18%) in RPBE. On average rev-vdW-DF2 put the 7 from the gas 0.56 eV (77%) too low, the 5 splittings on the surface 0.29 eV (31%) too low and the 3 recombinations 0.28 eV (22%) too high. In rev-vdW-DF2, 29 differences between them of over 0.2 eV (0.87 on average) were 58% off, and 86% had the right sign. So rev-vdW-DF2 missed our pass mark (0.2 eV and 25%, with differences under 50% off and 85% right in sign). RPBE met it. Trends between faces are barely tested. No measured case had a halogen, a precursor or a large ligand, or was on Mo or a silicide.", "A random 162 steps were searched again on PET-MAD alone, about three times as hard and from another seed. In rev-vdW-DF2 its top was over 0.1 eV lower (about 14% of a typical barrier) in 24, and that much higher in 11. Only 10 of the lower ones were converged saddles that lead to the products, and those were at most 0.5 eV lower.", "As a test of the program alone, VASP made r²SCAN+rVV10 single points on the same structures for 1099 steps of smaller fragments without spin. Its barriers differed from our DFT code's by a mean 0.004 eV (0.6% of their mean size), and by at most 0.03."], "outcome": "The top is a saddle that was converged on DFT's forces, with a negative curvature along its mode. DFT relaxations from its two sides gave the structures before and after it. Those could stop at 0.05 eV/Å, so either may be a shelf and no true minimum.", "top_above_the_reactants_eV": {"rev-vdW-DF2": 0.77, "r²SCAN+rVV10": 0.75, "optB88-vdW": 0.87, "RPBE": 0.86, "range": "0.12 eV, 15% of their mean size (0.12 eV without RPBE)"}, "top_above_the_free_molecule_eV": {"rev-vdW-DF2": -2.95, "r²SCAN+rVV10": -3.44, "optB88-vdW": -2.71, "RPBE": -1.19, "range": "2.25 eV, 87% of their mean size (0.73 eV without RPBE)", "signs": "agree"}, "reaction_energy_eV": {"rev-vdW-DF2": 0.32, "r²SCAN+rVV10": 0.23, "optB88-vdW": 0.44, "RPBE": 0.47, "range": "0.24 eV, 66% of their mean size (0.21 eV without RPBE)", "signs": "agree"}, "rates": {"about": "By transition-state theory, at kT/h over the highest in free energy of the top and the two sides, with no tunnelling, diffusion or count of equivalent paths. Where two fragments meet, a constant is per site, and is to be multiplied by both coverages. The adsorbate's atoms vibrate harmonically on a rigid slab, with imaginary modes and those under 50 cm⁻¹ raised to that, which understates the entropy of what is loosely bound.", "°C": [200, 300, 400], "forward": {"rev-vdW-DF2_zero_point_change_to_the_top_eV": -0.15, "rev-vdW-DF2_prefactor_over_the_top_at_300_°C_per_s": "3.1e+12", "log10_rate_constant_per_s": {"rev-vdW-DF2": [5.9, 7.1, 7.9], "r²SCAN+rVV10": [6.0, 7.2, 8.0], "optB88-vdW": [4.8, 6.2, 7.1], "RPBE": [4.9, 6.2, 7.2], "range": [1.2, 1.0, 0.9], "range_without_RPBE": [1.2, 1.0, 0.9]}}, "backward": {"rev-vdW-DF2_zero_point_change_to_the_top_eV": 0.02, "rev-vdW-DF2_prefactor_over_the_top_at_300_°C_per_s": "4.5e+12", "log10_rate_constant_per_s": {"rev-vdW-DF2": [7.6, 8.5, 9.1], "r²SCAN+rVV10": [6.8, 7.9, 8.6], "optB88-vdW": [7.8, 8.7, 9.3], "RPBE": [8.2, 9.0, 9.6], "range": [1.4, 1.1, 1.0], "range_without_RPBE": [1.0, 0.8, 0.7]}}, "from_the_gas": {"about": "Of an ideal gas that is trapped at every collision, and then either leaves or takes this step, on 15 sites a nm².", "collisions_per_site_and_s_at_10_Pa": [9100.0, 8300.0, 7700.0], "log10_chance_per_collision": {"rev-vdW-DF2": [0.0, 0.0, 0.0], "r²SCAN+rVV10": [0.0, 0.0, 0.0], "optB88-vdW": [0.0, 0.0, 0.0], "RPBE": [0.0, 0.0, 0.0], "range": [0.0, 0.0, 0.0], "range_without_RPBE": [0.0, 0.0, 0.0]}}}, "in_rev-vdW-DF2": {"apart": {"cyclo[C(CH2)CHCHCHCH]*": "C to 1 Rh (×5)", "cyclo[C(CH)CHCHCHCH]*": "C to 3 Rh; C to 1 Rh (×5)", "H*": "H to 2 Rh"}, "along_the_path": {"before": {"eV_against_the_top_on_the_structures_mesh": -0.67, "parting_C1–H2_Å": 1.1, "bonded": "C to 1 Rh (×6)"}, "top": {"eV_against_the_top_on_the_structures_mesh": 0.0, "parting_C1–H2_Å": 1.68, "bonded": "C to 2 Rh; H to 1 Rh; C to 1 Rh (×5)"}, "after": {"eV_against_the_top_on_the_structures_mesh": -0.45, "parting_C1–H2_Å": 2.7, "bonded": "C to 2 Rh; H to 2 Rh; C to 1 Rh (×5)"}}, "at_the_top": {"bonds_to_the_slab_Å": {"C1–Rh(s)": [2.01, 2.16], "H2–Rh(s)": [1.62], "C4–Rh(s)": [2.13], "C5–Rh(s)": [2.13], "C7–Rh(s)": [2.23], "C9–Rh(s)": [2.21], "C11–Rh(s)": [2.24]}, "own_bonds_Å": {"C1–C4": 1.44, "C4–C5": 1.49, "C5–C7": 1.47, "C7–C9": 1.43, "C4–C11": 1.45, "C9–C11": 1.47}, "bader_charge_e": -0.3, "bader_charges_e": {"C1": -0.19, "C4": -0.06, "C5": -0.09, "C7": -0.08, "C9": -0.09, "C11": -0.11}, "work_function_eV": {"clean": 5.15, "with_it": 4.46}, "d_band_centre_of_the_bonded_atoms_when_clean_eV": -1.73, "largest_move_of_a_slab_atom_Å": 0.21, "wavenumbers_cm-1": "773i 123 146 216 292 336 356 424 441 572 597 624 648 750 764 764 796 830 859 882 954 967 1030 1066 1175 1201 1250 1305 1330 1364 1830 3025 3027 3063 3078 3102", "structure_Å": "C1 0.00 0.00 1.65; H2 1.08 -1.29 1.70; H3 0.48 0.74 2.30; C4 -1.39 -0.33 1.82; C5 -2.08 -1.58 1.40; H6 -1.75 -2.55 1.79; C7 -3.51 -1.24 1.36; H8 -4.30 -1.99 1.42; C9 -3.70 0.14 1.68; H10 -4.63 0.57 2.04; C11 -2.38 0.72 1.98; H12 -2.24 1.63 2.57; Rh(s) 0.95 -0.91 0.13; Rh(s) -1.20 0.87 0.08; Rh(s) -1.56 -1.74 -0.66; Rh(s) -3.71 -0.05 -0.52"}}, "notes": ["No barrier was sought between the gas and its adsorbed state."], "run_times": ["a search for a fragment's poses with the learned potential PET-MAD (84 atoms): 465 s on 16 vCPUs (Intel Xeon).", "a search for a step's saddles with the learned potential PET-MAD (84 atoms): 1,062 s on 16 vCPUs (AMD EPYC).", "rev-vdW-DF2 search for a saddle and its ends in our DFT code, with the learned potential PET-MAD choosing the steps, 2 runs (84 atoms): 539 to 596 s each on 16 vCPUs (AMD EPYC, Intel Xeon).", "rev-vdW-DF2 relaxation of a slab in our DFT code (72 atoms): 34 s on 16 vCPUs (AMD EPYC).", "rev-vdW-DF2 single point on a slab in our DFT code, with a search for lower electronic states, 3 runs (72 to 84 atoms): 25 to 426 s each on 16 vCPUs (AMD EPYC).", "r²SCAN+rVV10 single point on a slab in our DFT code, with a search for lower electronic states, 2 runs (72 to 84 atoms): 122 to 245 s each on 16 vCPUs (AMD EPYC, Intel Xeon).", "optB88-vdW single point on a slab in our DFT code, with a search for lower electronic states, 2 runs (72 to 84 atoms): 38 to 53 s each on 16 vCPUs (AMD EPYC).", "RPBE single point on a slab in our DFT code, with a search for lower electronic states, 2 runs (72 to 84 atoms): 29 to 111 s each on 16 vCPUs (AMD EPYC, Intel Xeon).", "searches for saddles and their ends with a learned potential, and not DFT (84 atoms): 8 s on one shared H100.", "rev-vdW-DF2 force constants of an adsorbate by finite differences in our DFT code, 2 runs (84 atoms): 553 to 719 s each on 16 vCPUs (AMD EPYC)."]}